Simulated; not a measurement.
{"material": "amorphous Ge₃₂As₂₀Se₂₈Te₂₀", "nominal_atomic_percent": {"As": 20.0, "Ge": 32.0, "Se": 28.0, "Te": 20.0}, "how_its_cells_were_made": "A learned potential (a NEP) cooled 6 melts of about 100 atoms (starting temperature 1200 K) at 0.7 K/ps, under 0.3 GPa, and another, PET-MAD, annealed them. VASP, in r²SCAN+rVV10 without spin, then relaxed each glass's atoms and volume at 0 K. The melts were cooled under a load, which was chosen to bring six trial glasses near their measured densities. So fast a quench leaves more disorder than a real glass has, and the composition may really crystallise or unmix.", "cell": "Number 6 of 6. One cell's values scatter about the glass's.", "atoms_in_the_cell": {"As": 20, "Ge": 32, "Se": 28, "Te": 20}, "structure": {"method": "A learned potential's quench, last relaxed in r²SCAN+rVV10 by our DFT code.", "cubic_cell_side_angstrom": 14.249, "positions_angstrom": {"As": [[5.67, 0.84, 11.22], [12.76, 4.79, 1.57], [7.53, 6.16, 0.35], [11.49, 7.53, 8.23], [13.71, 13.35, 3.55], [5.33, 3.63, 2.41], [13.65, 0.53, 14.02], [5.13, 6.7, 14.15], [3.81, 12.68, 3.07], [10.73, 12.63, 9.86], [5.7, 8.82, 13.0], [7.19, 5.26, 2.64], [12.5, 1.72, 12.16], [5.79, 14.12, 0.17], [11.14, 10.61, 11.13], [5.25, 3.34, 11.79], [8.24, 12.38, 9.34], [6.17, 13.27, 2.5], [7.33, 3.42, 13.14], [1.52, 10.98, 4.84]], "Ge": [[3.8, 9.43, 2.43], [8.02, 1.51, 11.73], [10.11, 9.06, 9.56], [10.51, 1.18, 4.91], [1.25, 12.1, 11.6], [0.05, 0.78, 5.33], [1.6, 14.23, 12.93], [2.66, 6.33, 8.35], [7.28, 6.66, 8.07], [4.77, 4.47, 5.99], [6.75, 11.04, 1.57], [0.13, 9.58, 6.23], [13.81, 4.63, 9.3], [13.47, 6.84, 12.45], [2.14, 12.65, 6.62], [1.24, 3.78, 5.85], [6.6, 2.11, 0.87], [8.93, 10.26, 12.17], [2.87, 10.8, 8.18], [3.54, 8.81, 11.82], [5.32, 10.48, 5.37], [9.14, 3.73, 2.56], [9.69, 3.78, 8.47], [8.47, 8.11, 1.57], [12.1, 7.15, 1.63], [6.5, 8.59, 9.62], [1.33, 8.43, 13.2], [14.0, 1.06, 10.38], [13.54, 8.81, 2.76], [3.48, 0.75, 0.2], [11.14, 13.92, 11.98], [12.02, 11.99, 4.84]], "Se": [[14.11, 4.92, 13.87], [0.06, 5.52, 7.14], [9.65, 1.81, 10.0], [4.98, 10.75, 14.21], [8.64, 10.29, 8.13], [7.49, 4.53, 9.17], [5.13, 10.11, 7.77], [12.49, 12.7, 13.59], [5.82, 6.63, 6.13], [11.97, 10.57, 2.8], [4.43, 7.15, 10.32], [13.96, 2.91, 4.27], [4.37, 12.87, 5.46], [10.16, 7.27, 3.04], [1.98, 1.45, 11.08], [8.45, 1.46, 2.25], [2.84, 5.11, 4.69], [13.16, 2.45, 8.64], [9.19, 0.04, 13.24], [7.21, 11.67, 11.39], [11.72, 8.05, 13.76], [1.11, 9.14, 8.38], [3.83, 7.01, 1.87], [14.01, 7.69, 4.8], [0.11, 10.06, 11.95], [12.34, 10.61, 6.8], [3.17, 9.17, 4.94], [6.93, 9.21, 3.09]], "Te": [[2.78, 0.85, 2.71], [3.54, 3.3, 13.79], [1.27, 9.96, 1.32], [6.13, 2.63, 4.76], [11.44, 5.64, 10.11], [5.59, 0.47, 8.74], [3.62, 11.33, 10.68], [8.5, 14.02, 5.95], [10.59, 4.04, 0.38], [1.58, 5.39, 10.71], [9.2, 10.54, 0.56], [9.37, 11.88, 4.51], [11.67, 0.43, 2.63], [9.51, 6.96, 6.64], [8.68, 7.73, 11.4], [3.9, 3.83, 8.34], [14.09, 12.84, 9.51], [12.07, 0.19, 6.73], [10.21, 3.77, 4.96], [2.16, 1.58, 6.89]]}}, "density": {"method": "The volume that VASP's r²SCAN+rVV10 gave after the learned potential's quench.", "known_error": "It was about 4% under the measured density in 32 chalcogenide glasses and films.", "g_per_cm3": 4.93}, "thermal_conductivity": {"method": "Calculated by the harmonic theory of Allen and Feldman, in r²SCAN+rVV10 without spin, by our plane-wave PAW DFT code. That relaxed the cell's atoms again at its volume, to 0.003 eV/Å, and found its force constants by perturbation theory, at 300 eV and Γ. They were interpolated to 4×4×4 wavevectors, with the long-ranged forces of the Born charges. A mode's diffusivity sums its couplings to the others by the heat flux, and we gave that sum's delta function a Gaussian's standard deviation of 0.39 meV, which is four spacings of the lower half of the modes. The modes have Bose–Einstein statistics, and the structure is frozen at every temperature. Anharmonicity, the long free paths of sound waves, any electrons' heat and a film's interfaces are left out.", "known_error": "It usually reads low, and it failed its check on changes. For about 35 chalcogenide glasses and films at room temperature, it gave a median of about 0.75 of the measured value, and 0.6 to 1.15 for eight in ten. Most bulk selenides read about 0.7, as did Ge₂Sb₂Te₅, the best-measured film, while one laboratory's films and two Te-rich glasses mostly read high. It followed the changes among bulk Ge–Ga–Se glasses, but among like tellurides it did worse than assuming none. Other temperatures are unchecked, and many such glasses soften or crystallise below 600 K.", "at_300_k_w_per_m_k": 0.15, "along_x_y_and_z_at_300_k_w_per_m_k": [0.163, 0.153, 0.134], "by_temperature_w_per_m_k": {"100 K": 0.136, "150 K": 0.144, "200 K": 0.147, "250 K": 0.149, "300 K": 0.15, "400 K": 0.151, "500 K": 0.151, "600 K": 0.152}}, "dielectric_response": {"method": "Perturbation theory in r²SCAN+rVV10 by our DFT code, on one shifted k-point, with the ions' part from the harmonic modes at Γ. One soft mode can dominate that part in a cell.", "known_error": "These weren't checked against measurements, and defect levels in a quenched cell's gap can inflate them. In 99 chalcogenide cells the electronic constant was a median 6% above that of a method in VASP, and the static one 9%. In this cell, the program warned that the k-points may be too few for this response.", "electronic_dielectric_constant": 12.3, "static_dielectric_constant": 19.5, "mean_born_charges_e": {"As": 0.2, "Ge": 2.09, "Se": -1.76, "Te": -1.07}}, "run_times": ["r²SCAN+rVV10 relaxation, perturbation theory with a field and Allen–Feldman sums in our DFT code (100 atoms): 977 s on 16 vCPUs (AMD EPYC)."]}